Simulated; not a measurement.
{"formula": "BaBi2O6", "space_group": "P-31m", "property": "point defect", "of": {"defect": "interstitial H"}, "method": {"name": "DD-RSH-CAM supercell at one k-point, with the atoms held where r²SCAN left them after a search in PBEsol, and corrected for its size", "program": "VASP 6.6.1, with our DFT code for the band gap and the permittivities, and pydefect 0.10.1 for the correction", "known_error": "Hydrogen's levels were 0.13 eV from measured ones on average in eight semiconductors."}, "notes": ["Charges from +1 to −1 were calculated, in a supercell of 54 atoms whose images lie 9.7 Å apart. There, at one mean-value k-point, away from Γ, VASP relaxed ten defect structures with PBEsol, and then, with r²SCAN, the best at each charge that the defect held. A relaxation stops, often at its first step in the second functional, once it is predicted to gain under 4 meV more in the first or 8 meV in the second, and that gain is counted. One that runs out of steps may have up to 50 meV left. The size correction (after Kumagai and Oba) uses a static permittivity of 8.3 to 13.0 by axis.", "Only its likeliest places were calculated, so a lower one may have been missed. Only the nearest neighbours are listed, so longer bonds may be left out.", "In our tests on nine oxides of Zn, Cd or main-group metals, DD-RSH-CAM's gap was always wider than the measured one, by 0.7 eV on average. So this gap may be too wide, and levels may lie nearer one edge or both than is given.", "The remaining notes are on the crystal's structure and ground state.", "The gap in r²SCAN is typically 20 to 30% too narrow, by our tests."], "caution": "Some of these results are doubtful; see the notes after them.", "values": {"host_band_gap_eV": 4.19, "stable_charges": [1, -1], "transition_levels": [{"charges": "+1/-1", "above_valence_band_eV": 3.66, "below_conduction_band_eV": 0.53}]}, "structure": {"cell": {"a": 5.606, "c": 5.779}, "sites": [["Ba", "1a", 0, 0, 0], ["Bi", "2d", "1/3", "2/3", 0.5], ["O", "6k", 0.3805, 0, 0.295]], "relaxed_in": "r²SCAN", "starting_structure": "a calculated one, made by putting other elements into a structure from the Materials Project or the Crystallography Open Database and relaxing it with the learned potential PET-OMat"}, "ground_state": {"method": "r²SCAN", "program": "our DFT code", "energy_above_hull_meV_per_atom": 0, "magnetic_order": "none"}, "notes_on_the_results": {"notes": ["VASP then ran DD-RSH-CAM on three of the defect's structures and on the perfect cell, with the atoms held. Those are the states that were stable in r²SCAN or might become so, and the hybrid hasn't tested any other charge. The valence-band top is the perfect cell's highest level, moved by r²SCAN's step from its k-point to the true top, and the gap of 4.2 eV is DD-RSH-CAM's by our DFT code. These values leave out spin–orbit coupling, which widens the ground state's gap by 0.03 eV. DD-RSH-CAM's share of exact exchange falls from 100% at short range to 25% at long range, which is the inverse of the crystal's electronic permittivity, and is half way between at 0.4 Å.", "As the Fermi level rises through the gap, the defect's charge goes from +1 to −1. (+1/−1) lies 3.66 eV above the valence-band top and 0.53 eV below the conduction-band bottom. It takes more than one electron at once (negative U), and there the charge 0 lies 0.21 eV higher.", "Counting from the valence-band top, the study from r²SCAN's energies, in HSE06's gap of 2.8 eV, has (+1/0) not settled.", "At a charge of +1, it has 1 O at 0.99 Å. At a charge of −1, it has 1 O at 0.96 Å.", "At a charge of −1, DD-RSH-CAM leaves a force of 0.8 eV/Å, net of any in the perfect cell, on an atom, so that state might gain up to some tenths of an eV by relaxing.", "The remaining notes are on the crystal's structure and ground state.", "Learned potentials relaxed some other structures of this formula and put them higher, and DFT didn't calculate them, so one may still be lower."]}, "run_times": {"this_property": ["Our DFT code, r²SCAN DFPT permittivity and Born charges with their ground state (9 atoms, 5×5×5 k-mesh, further k-points of its own for the field's response): 10 s on 16 vCPUs (AMD EPYC).", "Our DFT code, RPA@r²SCAN dielectric matrix at one q-point with its ground state (9 atoms, 3 k-points, 656 empty bands, 150 eV screening cutoff): 9 s on 16 vCPUs (AMD EPYC).", "Our DFT code, DD-RSH-CAM single point (9 atoms, 4×4×4 k-mesh): 13 s on 16 vCPUs (AMD EPYC).", "Our DFT code, DD-RSH-CAM's screened stand-in single point with band energies (9 atoms, 4×4×4 k-mesh, bands at 2 k-points): 24 s on 16 vCPUs (AMD EPYC).", "Our DFT code, HSE06 single point with band energies (9 atoms, 4×4×4 k-mesh, bands at 2 k-points): 25 s on 16 vCPUs (AMD EPYC).", "Our DFT code, r²SCAN single point with band energies (9 atoms, 5×5×5 k-mesh, bands at 4 k-points): 10 s on 4 vCPUs (AMD EPYC).", "Our DFT code, r²SCAN DFPT Γ-point phonons, permittivity and Born charges with their ground state (9 atoms, 5×5×5 k-mesh, further k-points of its own for the field's response): 27 s on 16 vCPUs (AMD EPYC).", "pydefect, finite-size charge corrections, 16 runs: 2 to 3 s each on 4 vCPUs, summing to 34 s.", "Its runs, timed or not, include those on the perfect crystal, and the semilocal search for the defect's structures."]}}